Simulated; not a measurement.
{"conductor": "IrAl (CsCl type)", "boundary": "Σ3 (55-1)/(117)[1-10] asymmetric tilt boundary", "disorientation_deg": 60.0, "series": ["The resistance of grain boundaries in IrAl (CsCl type): the misorientation of the (111) twin, on other planes through [1-10]", "The resistance of the Σ3 (55-1)/(117)[1-10] asymmetric tilt boundary in cubic conductors"], "method": "Landauer transmission at zero bias between two semi-infinite perfect crystals, from plane-wave PAW DFT in our DFT code, in r²SCAN, PBEsol, LAK (the meta-GGA of Lebeda, Aschebrock and Kümmel) and PBEsol+SOC (with spin–orbit coupling), all on one structure. The junction's potential comes from a slab of 468 atoms, with about 15 Å or more of each crystal, k-points that span 38 Å or more, Fermi–Dirac occupations at 300 K and no search for lower electronic states. Each crystal's potential comes from a bulk run of its own. The plane waves fade out smoothly around 570 eV in r²SCAN, 330 eV in PBEsol, 570 eV in LAK and 330 eV in PBEsol+SOC. The conductance per area, G, is averaged over the electrons' energies at 300 K, with the atoms at rest, and is summed over 537 inequivalent k-points in r²SCAN, which the program refined. With G₁ and G₂ the perfect crystals' ballistic conductances, the specific resistance is 1/G − (1/G₁ + 1/G₂)/2, a formula that takes the arriving electrons' directions to be randomised. 1 fΩ m² is 10⁻¹⁵ Ω m². In r²SCAN, PBEsol, LAK and PBEsol+SOC we left out the program's second self-consistent run, at 300 K and on refined k-points.", "structure_found_by": "The clean boundary is flat, ordered and at 0 K. 2,656 trials on interatomic potentials, ranked by the learned potential PET-MAD, proposed its forms, at the crystal's own composition. r²SCAN relaxed the best in a periodic bicrystal, whose boundaries are about 13 Å apart, and this is the lowest that ended soundly, or the simplest that ties with it. It was then set between two perfect crystals at r²SCAN's lattice, which were held at the offset of that bicrystal's grains, and r²SCAN relaxed the 19 Å between them again, in a slab with about 7 Å or more of each.", "tests": "On 15 ordered grain boundaries in 11 conductors, 25 Å of each crystal in the slab changed the resistance by at most 0.5%. Relaxing a region about 10 Å thicker around each of those boundaries changed its resistance by at most 2%. As a second code, SIESTA with TBtrans repeated 200 of our smaller ordered boundaries in PBEsol, on the same structures and by the same formula. Of those, 95 had a guest, and 183 were drawn at random. It gave no result on 2 more. Our DFT code's whole resistance differed from SIESTA's by a median 1.3%, and by at most 20%.", "lab_check": "We found no usable measurement of the resistance of a boundary or fault in such a compound. On elemental metals' clean boundaries this method missed its lab check, as in earlier studies, since real polycrystals resisted up to several times as much.", "doubts": ["Some of these results are doubtful; see the notes after them."], "results": {"r²SCAN": {"specific_resistance_fOhm_m2": 9.31, "conductance_per_fOhm_m2": 0.0801, "perfect_crystal's_ballistic_conductance_per_fOhm_m2": {"lower grain": 0.308, "upper grain": 0.322}, "percent_of_channels_reflected": {"lower grain": 74.0, "upper grain": 75.1}, "percent_that_must_reflect_for_want_of_a_channel_at_the_same_wavevector_of_this_cell": {"lower grain": 9.0, "upper grain": 14.0}, "program's_estimate_of_the_k_sum's_error_in_the_conductance_percent": 0.9}, "PBEsol": {"specific_resistance_fOhm_m2": 8.54, "conductance_per_fOhm_m2": 0.08649, "perfect_crystal's_ballistic_conductance_per_fOhm_m2": {"lower grain": 0.323, "upper grain": 0.34}, "percent_of_channels_reflected": {"lower grain": 73.2, "upper grain": 74.6}, "percent_that_must_reflect_for_want_of_a_channel_at_the_same_wavevector_of_this_cell": {"lower grain": 9.0, "upper grain": 13.0}, "program's_estimate_of_the_k_sum's_error_in_the_conductance_percent": 0.8}, "LAK": {"specific_resistance_fOhm_m2": 10.9, "conductance_per_fOhm_m2": 0.06962, "perfect_crystal's_ballistic_conductance_per_fOhm_m2": {"lower grain": 0.281, "upper grain": 0.29}, "percent_of_channels_reflected": {"lower grain": 75.2, "upper grain": 76.0}, "percent_that_must_reflect_for_want_of_a_channel_at_the_same_wavevector_of_this_cell": {"lower grain": 11.0, "upper grain": 14.0}, "program's_estimate_of_the_k_sum's_error_in_the_conductance_percent": 1.0}, "PBEsol+SOC": {"specific_resistance_fOhm_m2": 9.27, "conductance_per_fOhm_m2": 0.08016, "perfect_crystal's_ballistic_conductance_per_fOhm_m2": {"lower grain": 0.305, "upper grain": 0.319}, "percent_of_channels_reflected": {"lower grain": 73.7, "upper grain": 74.9}, "percent_that_must_reflect_for_want_of_a_channel_at_the_same_wavevector_of_this_cell": {"lower grain": 8.0, "upper grain": 12.0}, "program's_estimate_of_the_k_sum's_error_in_the_conductance_percent": 0.9}}, "range_across_methods_as_percent_of_their_mean": 24.4, "resistivity_that_one_such_boundary_across_a_line_every_10_nm_would_add_uOhm_cm": {"r²SCAN": 93.1, "PBEsol": 85.4, "LAK": 109, "PBEsol+SOC": 92.7}, "copper_calculated_likewise": {"boundary": "Σ5 (210)[001] symmetric tilt boundary", "specific_resistance_fOhm_m2": {"r²SCAN": 0.142, "PBEsol": 0.14, "LAK": 0.146}, "this_boundary's_over_that": {"r²SCAN": 66, "PBEsol": 61, "LAK": 75}}, "the_boundary": {"about": "In r²SCAN, for the clean boundary in the periodic bicrystal. A bond joins unlike atoms within 3.24 Å. An atom is disturbed if its neighbours lie, as a root mean square, over a tenth of the shortest bond from their places in either grain.", "lattice_constants_A": [2.994, 2.994, 2.994], "energy_J_m2": 1.277, "excess_volume_A3_per_A2": 0.45, "repeat's_area_A2": 128.0, "the_boundary's_plane_is": "no mirror or glide plane", "disturbed_atoms_per_nm2": 39.8, "net_bonds_missing_per_nm2": 20.3, "shortest_distances_A": {"bicrystal": {"Al–Al": 2.67, "Al–Ir": 2.47, "Ir–Ir": 2.7}, "bulk": {"Al–Al": 2.99, "Al–Ir": 2.59, "Ir–Ir": 2.99}}}, "its_electrons": {"method": "r²SCAN", "percent_reflected_at_0.15_eV_below_the_Fermi_level_at_it_and_0.15_eV_above": [67, 75, 80], "least_and_most_Bader_charge_e": {"between_the_crystals": {"Ir": [-3.37, -1.61], "Al": [2.08, 2.33]}, "in_the_lower_crystal": {"Ir": -2.33, "Al": 2.33}}}, "structure": {"repeat_in_the_plane_A": [[8.4672, 0.0, 0.0], [-2.1168, 15.1169, 0.0]], "lower_crystal": {"fills_the_heights_below_A": 3.352, "vectors_A": [[4.2336, 0.0, 0.0], [2.1168, 15.1169, 0.0], [0.0, 2.9641, 0.4192]], "atoms_A": [["Ir", 3.175, 7.558, 6.391], ["Al", 3.175, 5.78, 8.277]]}, "atoms_between_A": [["Ir", 1.058, 1.926, 3.459], ["Ir", 5.292, 1.927, 3.46], ["Al", 7.408, 3.41, 3.662], ["Al", 3.176, 3.408, 3.658], ["Ir", 1.058, 4.889, 3.878], ["Ir", 5.293, 4.89, 3.881], ["Al", 7.407, 6.373, 4.085], ["Al", 3.177, 6.373, 4.082], ["Ir", 1.057, 7.852, 4.293], ["Ir", 5.29, 7.852, 4.293], ["Al", -1.06, 9.333, 4.504], ["Al", 3.177, 9.333, 4.499], ["Ir", 1.058, 10.815, 4.709], ["Ir", 5.292, 10.814, 4.712], ["Al", -1.059, 12.293, 4.921], ["Al", 3.176, 12.294, 4.918], ["Ir", 1.058, 13.781, 5.118], ["Ir", 5.292, 13.78, 5.119], ["Al", 1.058, 0.144, 5.345], ["Al", 5.293, 0.144, 5.339], ["Ir", 3.176, 1.628, 5.54], ["Ir", 7.408, 1.63, 5.541], ["Al", 1.058, 3.107, 5.764], ["Al", 5.294, 3.115, 5.775], ["Ir", 3.176, 4.589, 5.96], ["Ir", 7.41, 4.592, 5.968], ["Al", 1.056, 6.073, 6.184], ["Al", 5.296, 6.076, 6.199], ["Ir", 3.179, 7.555, 6.374], ["Ir", -1.064, 7.555, 6.378], ["Al", 1.056, 9.034, 6.603], ["Al", 5.295, 9.029, 6.617], ["Ir", -1.059, 10.516, 6.795], ["Ir", 3.175, 10.516, 6.786], ["Al", 1.057, 12.002, 7.019], ["Al", 5.293, 11.994, 7.028], ["Ir", 3.175, 13.484, 7.192], ["Ir", -1.059, 13.482, 7.197], ["Al", 5.294, 14.963, 7.441], ["Al", 1.056, 14.962, 7.444], ["Ir", 5.293, 1.324, 7.617], ["Ir", 1.058, 1.331, 7.623], ["Al", 3.178, 2.801, 7.866], ["Al", 7.408, 2.808, 7.877], ["Ir", 1.058, 4.287, 8.043], ["Ir", 5.297, 4.293, 8.058], ["Al", 3.183, 5.758, 8.276], ["Al", 7.405, 5.78, 8.32], ["Ir", 1.058, 7.255, 8.434], ["Ir", 5.296, 7.255, 8.471], ["Al", 3.181, 8.755, 8.717], ["Al", -1.062, 8.751, 8.739], ["Ir", 1.06, 10.225, 8.864], ["Ir", 5.289, 10.217, 8.88], ["Al", 3.177, 11.703, 9.113], ["Al", -1.061, 11.684, 9.14], ["Ir", 1.055, 13.176, 9.265], ["Ir", 5.294, 13.184, 9.264], ["Al", -1.058, 14.657, 9.546], ["Al", 3.173, 14.65, 9.547], ["Ir", 7.412, 1.021, 9.694], ["Ir", 3.169, 1.018, 9.694], ["Al", 5.296, 2.493, 9.941], ["Al", 1.059, 2.531, 9.99], ["Ir", 3.19, 3.966, 10.123], ["Ir", 7.403, 3.981, 10.144], ["Al", 1.073, 5.439, 10.373], ["Ir", 3.224, 6.949, 10.487], ["Al", 5.315, 5.506, 10.551], ["Ir", 7.439, 6.979, 10.567], ["Al", 1.065, 8.46, 10.768], ["Al", 5.351, 8.365, 10.899], ["Ir", 3.178, 9.954, 10.943], ["Ir", -1.07, 9.95, 10.976], ["Al", 5.296, 11.453, 11.211], ["Al", 1.055, 11.44, 11.224], ["Ir", 3.172, 12.917, 11.345], ["Ir", -1.061, 12.938, 11.352], ["Al", 1.052, 14.35, 11.759], ["Al", 5.278, 14.357, 11.766], ["Ir", 5.283, 0.734, 11.766], ["Ir", 1.051, 0.761, 11.77], ["Ir", 5.284, 3.558, 12.172], ["Al", 7.416, 2.08, 12.219], ["Ir", 1.048, 3.698, 12.219], ["Al", 3.153, 2.069, 12.248], ["Al", 3.187, 5.204, 12.39], ["Al", 7.404, 5.266, 12.455], ["Ir", 1.167, 6.708, 12.533], ["Al", 3.275, 8.005, 12.781], ["Ir", 1.047, 9.653, 12.982], ["Ir", 5.21, 9.708, 13.004], ["Ir", 7.249, 7.703, 13.372], ["Al", 3.142, 14.122, 13.59], ["Al", -1.09, 14.132, 13.591], ["Al", 1.001, 12.097, 13.858], ["Al", 5.227, 12.13, 13.859], ["Ir", 5.215, 5.623, 13.916], ["Ir", 3.205, 3.54, 14.238], ["Ir", 7.344, 3.514, 14.232], ["Al", -1.096, 10.122, 14.223], ["Al", 3.116, 10.19, 14.295], ["Ir", 1.038, 1.414, 14.558], ["Ir", 5.264, 1.387, 14.573], ["Al", 0.983, 7.906, 14.772], ["Al", 5.199, 7.959, 14.809], ["Ir", 1.02, 14.403, 14.982], ["Ir", 5.261, 14.411, 14.985], ["Al", 3.004, 5.972, 15.066], ["Al", 7.442, 5.921, 15.149], ["Al", 1.032, 3.886, 15.412], ["Ir", -1.107, 12.371, 15.437], ["Ir", 3.127, 12.4, 15.464], ["Al", 5.267, 3.803, 15.616], ["Ir", 1.011, 10.343, 15.861], ["Ir", 5.238, 10.357, 15.871], ["Al", 3.138, 1.706, 15.935], ["Al", 7.384, 1.7, 15.94], ["Ir", 3.114, 8.286, 16.276], ["Ir", -1.109, 8.302, 16.277], ["Al", -1.095, 14.823, 16.41], ["Al", 3.136, 14.821, 16.423], ["Ir", 1.019, 6.203, 16.693], ["Ir", 5.237, 6.234, 16.72], ["Al", 1.005, 12.741, 16.861], ["Al", 5.251, 12.748, 16.865], ["Ir", 3.123, 4.143, 17.11], ["Ir", 7.382, 4.141, 17.111], ["Al", -1.106, 10.658, 17.29], ["Al", 3.124, 10.652, 17.299], ["Ir", 1.019, 2.077, 17.501], ["Ir", 5.254, 2.064, 17.524], ["Al", 5.236, 8.589, 17.712], ["Al", 1.01, 8.581, 17.712], ["Ir", 3.135, 0.005, 17.948], ["Ir", 7.368, 0.005, 17.95], ["Al", 7.358, 6.514, 18.115], ["Al", 3.129, 6.518, 18.124], ["Ir", -1.103, 13.056, 18.384], ["Ir", 3.13, 13.052, 18.39], ["Al", 5.248, 4.443, 18.528], ["Al", 1.019, 4.44, 18.537], ["Ir", 1.01, 10.971, 18.783], ["Ir", 5.246, 10.972, 18.786], ["Al", 3.13, 2.378, 18.943], ["Al", 7.373, 2.374, 18.949], ["Ir", -1.105, 8.896, 19.206], ["Ir", 3.126, 8.904, 19.231], ["Al", 1.017, 0.316, 19.376], ["Al", 5.249, 0.304, 19.391], ["Ir", 5.245, 6.823, 19.632], ["Ir", 1.012, 6.826, 19.641], ["Al", 5.248, 13.354, 19.816], ["Al", 1.013, 13.354, 19.814], ["Ir", 3.131, 4.751, 20.046], ["Ir", 7.366, 4.75, 20.043], ["Al", 3.129, 11.277, 20.24], ["Al", -1.104, 11.278, 20.234], ["Ir", 1.016, 2.681, 20.46], ["Ir", 5.248, 2.681, 20.459], ["Al", 1.012, 9.2, 20.662], ["Al", 5.245, 9.201, 20.66], ["Ir", 7.366, 0.611, 20.884], ["Ir", 3.131, 0.612, 20.883], ["Al", 7.364, 7.126, 21.078], ["Al", 3.129, 7.128, 21.083], ["Ir", 3.131, 13.654, 21.31], ["Ir", -1.103, 13.656, 21.307], ["Al", 5.248, 5.055, 21.498], ["Al", 1.014, 5.057, 21.5], ["Ir", 1.012, 11.579, 21.711], ["Ir", 5.248, 11.579, 21.713], ["Al", 3.132, 2.982, 21.918], ["Al", 7.364, 2.982, 21.918], ["Ir", -1.104, 9.506, 22.134], ["Ir", 3.13, 9.508, 22.147], ["Al", 1.014, 0.909, 22.341], ["Al", 5.248, 0.909, 22.341], ["Ir", 5.248, 7.43, 22.55], ["Ir", 1.013, 7.432, 22.559]], "upper_crystal": {"fills_the_heights_above_A": 22.665, "vectors_A": [[-4.2336, 0.0, 0.0], [-2.1168, -15.1169, 0.0], [-2.1168, -2.0749, 0.4192]], "atoms_A": [["Ir", 5.247, 6.843, 19.626], ["Al", 5.247, 5.065, 21.512]]}}, "notes_on_the_results": {"doubts": ["Few or none of the search's random starts led straight to this form, so a lower one may well exist.", "In r²SCAN, PBEsol, LAK and PBEsol+SOC: a crystal's potential in the slab strays from its bulk's by over 0.15 eV somewhere, so the slab may be too short.", "In the transmission's longer slab r²SCAN leaves a force of 0.25 eV/Å on a relaxed atom."]}, "run_times": ["r²SCAN relaxation between two leads, in our DFT code (312 atoms): 34 s on one H100.", "transmission in our DFT code, with no result as it passed its time limit, 3 runs: 7,204 s each on one H100.", "r²SCAN transmission in our DFT code, in which at least one calculation stopped for want of memory, 3 runs: 4 to 2,603 s each on 32 vCPUs (AMD EPYC).", "transmission in our DFT code, with no result as it ran out of memory, 2 runs: 100 to 257 s each on one H100.", "PBEsol transmission in our DFT code, 2 runs (468 atoms): 1,929 to 2,113 s each on one H100.", "LAK transmission in our DFT code, in which at least one calculation stopped for want of memory (468 atoms): 2,014 s on 32 vCPUs (AMD EPYC).", "LAK transmission in our DFT code, 2 runs (468 atoms): 6,488 to 9,158 s each on one H100.", "PBEsol+SOC transmission in our DFT code, in which at least one calculation stopped for want of memory, 2 runs: 3 to 2,045 s each on 32 vCPUs (Intel Xeon).", "PBEsol+SOC transmission in our DFT code, 2 runs (468 atoms): 15,155 to 19,690 s each on one H100.", "r²SCAN transmission in our DFT code (468 atoms): 6,512 s on one H100."]}